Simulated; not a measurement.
{"formula": "MgAu2In", "space_group": "Pm", "property": "Mössbauer parameters", "of": {"nucleus": "197Au"}, "method": {"name": "r²SCAN", "program": "dft", "known_error": "Those of linear gold(I) were 11 to 38% too small, and those of square-planar gold(III) up to 1.9 mm/s off, most of all where the measured one is near zero."}, "notes": ["Spin–orbit coupling is left out, which can move the gradients at and beside Au and In. In our tests it moved some heavy elements' by next to nothing, and Bi's in Bi₂Se₃ by over half.", "The line was fitted to shifts from −1.47 to +2.45 mm/s, so one outside that range may be further off.", "The remaining notes are on the crystal's structure and ground state.", "The crystal's structure is within 0.1 Å of space group Amm2."], "caution": "The crystal's structure or ground state is in some doubt; see the notes after the results.", "values": {"sites": {"Au1": {"isomer_shift_mm_per_s": null, "quadrupole_splitting_mm_per_s": 1.69, "Vzz_1e21_V_per_m2": 15.2, "asymmetry": 0.53, "Vzz_axis": "along a"}, "Au2": {"isomer_shift_mm_per_s": null, "quadrupole_splitting_mm_per_s": 2.38, "Vzz_1e21_V_per_m2": 22.3, "asymmetry": 0.23, "Vzz_axis": "along a"}}}, "structure": {"cell": {"a": 3.369, "b": 4.402, "c": 5.542, "beta": 107.09}, "sites": [["Mg", "1a", 0, 0, 0], ["Au", "1a", 0.2686, 0, 0.5364], ["Au", "1b", 0.4426, 0.5, 0.8758], ["In", "1b", 0.7014, 0.5, 0.3922]], "relaxed_in": "r²SCAN", "starting_structure": "a calculated one from the Alexandria database"}, "ground_state": {"method": "r²SCAN", "program": "dft", "energy_above_hull_meV_per_atom": 36, "magnetic_order": "none"}, "notes_on_the_results": {"notes": ["The parameters are for atoms at rest. Velocities are for the γ ray of 77.3 keV. The splitting has the sign of eQVzz, for the ground level's tabulated quadrupole moment Q of +547 mb (Stone, IAEA, INDC(NDS)-0833, 2021). A site's number counts its element's sites in the structure's order.", "At Au1 the isomer shift comes out as +3.84 mm/s.", "At Au2 the isomer shift comes out as +4.16 mm/s.", "By Löwdin's projections in the DFT code, Au1's d orbitals hold 9.72 electrons, and dxy + dx²−y² − (dxz + dyz)/2 − dz² is −0.02, with z along the axis of Vzz; Au2's d orbitals hold 9.76 electrons, and dxy + dx²−y² − (dxz + dyz)/2 − dz² is −0.04, with z along the axis of Vzz. These counts move charge from anions to cations, so they compare only between sites with like neighbours, and to about 0.03 electron. A positive imbalance makes Vzz more positive, but uneven p orbitals, which aren't counted, often outweigh it.", "The isomer shift is against a source in Pt, from the density at the nucleus by a straight line that is fitted to the measured shifts of 12 sites. It misses those by nearly a fifth of their range, so the shift isn't given as a value.", "The remaining notes are on the crystal's structure and ground state.", "Another structure of this formula, one built by analogy with a form of MgAu₂Ga, in space group P6_3/mmc, lies 6 meV per atom below the crystal."]}, "run_times": {"this_property": ["r²SCAN single point with electric field gradients (4 atoms, 13,068 k-points): 2.3 min on 16 vCPUs (Intel Xeon).", "r²SCAN single point with electric field gradients on a coarser k-mesh as a check (4 atoms, 4,862 k-points): 98 s on 4 vCPUs (Intel Xeon).", "r²SCAN single point (4 atoms, 2,700 k-points): 44 s on 16 vCPUs (Intel Xeon).", "Together these used 56 vCPU-minutes."]}}